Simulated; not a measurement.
{"formula": "ScNpBr6", "space_group": "C2/m", "property": "band gap", "method": {"name": "HSE06, without phonons or spin–orbit coupling", "program": "dft", "known_error": "We have no test on such magnets, and in our tests on four magnetic dioxides of actinides HSE06 missed the measured gap by 0.3 eV on average."}, "notes": ["The least direct gap is taken within one spin.", "Spin–orbit coupling, which is left out, splits a partly filled f shell, and may change this gap markedly.", "Coordinates of k are in the reciprocal axes of the conventional cell.", "The remaining notes are on the crystal's structure and ground state.", "A partly filled 5f shell has several states in r²SCAN, and a calculation can end in one that is up to 0.1 eV per atom above the lowest, with another gap and another ranking of the magnetic orders.", "The ground state's moments on neptunium are the spins alone, without the orbital moments that spin–orbit coupling brings. The real moments on neptunium, and their order, may be quite different, or they may vanish.", "r²SCAN puts the filled 5f levels of neptunium too high and the empty ones too low, so the real gap may be much wider than r²SCAN's, as it was by 1.5 to 2 eV in our tests of three dioxides.", "r²SCAN+rVV10 can choose the wrong magnetic order, or give one to a crystal that really has none."], "caution": "The crystal's structure or ground state is in some doubt; see the notes after the results.", "structure": {"cell": {"a": 6.888, "b": 11.564, "c": 6.813, "beta": 107.2}, "sites": [["Sc", "2a", 0, 0, 0], ["Np", "2d", 0, 0.5, 0.5], ["Br", "4i", 0.2473, 0, 0.7673], ["Br", "8j", 0.2235, 0.1625, 0.236]], "relaxed_in": "r²SCAN+rVV10", "starting_structure": "a calculated one from the Alexandria database"}, "values": {"band_gap_eV": 2.74, "gap_type": "indirect", "valence_top_at": "Γ", "conduction_bottom_at": "zone-boundary point k = (0, 1, 0)", "least_direct_gap_eV": 2.88, "least_direct_gap_at": "zone-boundary point k = (0, 1, 0)", "band_gap_with_spin_orbit_eV": null}, "ground_state": {"method": "r²SCAN+rVV10", "program": "dft", "energy_above_hull_meV_per_atom": 79, "band_gap_eV": 1.46, "band_gap_with_spin_orbit_eV": 1.19, "magnetic_order": "ferromagnetic", "kind_of_order_is_decided_in_this_method": false}, "notes_on_the_results": {"notes": ["Both edges belong to the majority spin.", "HSE06 with spin–orbit coupling isn't set up here for magnets. The change that the coupling makes in r²SCAN+rVV10 would leave a gap of 2.48 eV, but what it does to this partly filled shell there needn't hold in HSE06.", "The remaining notes are on the crystal's structure and ground state.", "The magnetic order is undecided, since the lowest states are too close to rank with confidence.", "The gap depends on the order: in r²SCAN+rVV10 and on the same k-points, another state, with opposed spins and no net moment, has a gap that is 0.14 eV wider."]}, "run_times": {"this_property": ["HSE06 single point with band energies, 2 runs (8 atoms, 3×3×3 k-mesh, bands at 8 k-points, spin-polarised): 2.1 to 2.4 min each on 16 vCPUs.", "PBEsol+U single point, 2 runs (8 atoms, 12 k-points, spin-polarised): 3 to 24 s each on 4 vCPUs (AMD EPYC).", "PBEsol+U search for the lowest filling of the orbitals (8 atoms, 12 k-points, spin-polarised, light settings): 17 s on 4 vCPUs (AMD EPYC).", "Together these used 75 vCPU-minutes."]}}